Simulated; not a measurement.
{"formula": "WTe2I", "space_group": "Pmmn", "property": "Bader charges", "method": {"name": "r²SCAN+rVV10, with Bader's analysis of the density", "program": "our DFT code", "known_error": "In our tests on over 100 crystals, our DFT code's and VASP's mean charges of an element differed by 0.01 e in the median, and by about 0.3 e at most, in perchlorates, where our DFT code's match a calculation with all the electrons."}, "notes": ["Sites are numbered by element in the order of the structure's list, and are given only where an element's atoms differ by 0.05 e or more.", "A Bader charge is not an oxidation state: in a salt it's usually smaller, and in an alloy it also counts how the atoms share the space.", "Our own script averages the atoms' charges, and gives any maximum of the density on a bond between two like atoms of a non-metal or metalloid to those atoms.", "Electrons between the atoms, as in an electride, count as an atom's unless the density has a maximum there.", "The values leave out spin–orbit coupling."], "structure": {"origin_choice": 2, "cell": {"a": 3.5, "b": 21.769, "c": 6.238}, "sites": [["W", "4e", 0.25, 0.0047, 0.1779], ["Te", "4e", 0.25, 0.0677, 0.5733], ["Te", "4e", 0.25, 0.5957, 0.9162], ["I", "2a", 0.25, 0.25, 0.3438], ["I", "2a", 0.25, 0.25, 0.8411]], "relaxed_in": "r²SCAN+rVV10", "starting_structure": "a calculated one from the Open Quantum Materials Database"}, "values": {"mean_charges_e": {"W": 0.67, "Te": -0.29, "I": -0.1}, "charges_of_unlike_sites_e": {"Te1": -0.32, "Te2": -0.26}, "mean_basin_volumes_Å3": {"W": 16.1, "Te": 31.4, "I": 40.1}}, "ground_state": {"method": "r²SCAN+rVV10", "program": "our DFT code", "energy_above_hull_meV_per_atom": 74, "magnetic_order": "none"}, "run_times": {"this_property": ["Our DFT code, r²SCAN+rVV10 single point with Bader charges (16 atoms, 196 k-points): 32 s on 16 vCPUs (AMD EPYC)."]}}